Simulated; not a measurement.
{"formula": "La5IrGa2", "space_group": "Pbam", "property": "Mössbauer parameters", "of": {"nucleus": "193Ir"}, "method": {"name": "r²SCAN", "program": "dft", "known_error": "These runs use's own PAW data, which differ from the ground state's."}, "notes": ["Spin–orbit coupling is left out, which can move the gradients at and beside Ir. In our tests it moved some heavy elements' by next to nothing, and Bi's in Bi₂Se₃ by over half."], "values": {"sites": {"Ir": {"isomer_shift_mm_per_s": 3.23, "quadrupole_splitting_mm_per_s": 5.44, "Vzz_1e21_V_per_m2": 34.1, "asymmetry": 0.46, "Vzz_axis": "towards a neighbouring La"}}}, "structure": {"cell": {"a": 8.088, "b": 12.32, "c": 4.78}, "sites": [["La", "2a", 0, 0, 0], ["La", "4g", 0.145, 0.2959, 0], ["La", "4h", 0.1868, 0.5751, 0.5], ["Ir", "2c", 0, 0.5, 0], ["Ga", "4h", 0.071, 0.8326, 0.5]], "relaxed_in": "r²SCAN", "starting_structure": "a calculated one from the Alexandria database"}, "ground_state": {"method": "r²SCAN", "program": "dft", "energy_above_hull_meV_per_atom": 0, "magnetic_order": "none"}, "notes_on_the_results": {"notes": ["The parameters are for atoms at rest. Velocities are for the γ ray of 73 keV. The splitting has the sign of eQVzz, for the ground level's tabulated quadrupole moment Q of +751 mb (Stone, IAEA, INDC(NDS)-0833, 2021).", "By Löwdin's projections in the DFT code, Ir's d orbitals hold 8.03 electrons, and dxy + dx²−y² − (dxz + dyz)/2 − dz² is +0.09, with z along the axis of Vzz. These counts move charge from anions to cations, so they compare only between sites with like neighbours, and to about 0.03 electron. A positive imbalance makes Vzz more positive, but uneven p orbitals, which aren't counted, often outweigh it.", "The isomer shift is against Ir metal, from the density at the nucleus by a straight line that is fitted to the measured shifts of 7 sites. So few sites make the known error itself unsure, and five of them are complex ions, which we calculated in salts of our own choice."]}, "run_times": {"this_property": ["r²SCAN single point with electric field gradients (16 atoms, 400 k-points): 5.2 min on 4 vCPUs (Intel Xeon).", "r²SCAN single point with electric field gradients on a coarser k-mesh as a check (16 atoms, 192 k-points): 60 s on 4 vCPUs (Intel Xeon).", "r²SCAN single point (16 atoms, 192 k-points): 28 s on 16 vCPUs (AMD EPYC).", "Together these used 32 vCPU-minutes."]}}